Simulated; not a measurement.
{"formula": "MgPTe3", "space_group": "C2/m", "property": "Seebeck coefficient against doping and temperature", "of": {"carriers": "electrons"}, "method": {"name": "Boltzmann equation at a constant relaxation time, on HSE06's bands with spin–orbit coupling, as our own script fitted them to its levels and r²SCAN's", "program": "The DFT code and BoltzTraP2 26.3.1", "known_error": "In our only tests with gaps over 1 eV in r²SCAN, on three oxides and TiCoSb, whose gaps reach 2.2 eV, it fell short of all 14 measured coefficients, typically by a third."}, "notes": ["BoltzTraP2 interpolated the bands from 321 k-points that symmetry leaves distinct, and misses further points near the edges by about 1 meV.", "Each mass is that of one parabolic band with as many electrons and the same conductivity or Seebeck coefficient.", "The values without an axis are for grains of all orientations side by side. In so low a symmetry the axes are the conductivity's principal ones, which are found anew at each doping and temperature.", "While one sign of carrier conducts, the coefficient depends on how the relaxation time changes with energy, and not on its length. The second set of values has scattering in proportion to the density of states, which in doped crystals missed measurements by more, nearly always falling short, and sometimes had the wrong sign.", "Doping only moves the Fermi level in the static crystal's bands, which is crude at 10²¹ per cm³. Phonon drag and polarons are left out, and whether the crystal can be so doped or so heated isn't calculated.", "The remaining notes are on the crystal's structure and ground state.", "Without spin–orbit coupling, a narrow gap in r²SCAN+rVV10 of a compound of Sb, Te, Hg or Tl can be too wide as well as too narrow."], "values": {"net_doping_per_cm3": [1e+18, 1e+19, 1e+20, 1e+21], "seebeck_coefficient_microvolt_per_K": {"300 K": [-476, -283, -127, -37], "600 K": [-591, -395, -212, -73], "900 K": [-654, -457, -265, -103]}, "seebeck_coefficient_with_scattering_by_density_of_states_microvolt_per_K": {"300 K": [-403, -212, -62, -10], "600 K": [-508, -312, -136, -27], "900 K": [-573, -376, -189, -45]}, "seebeck_coefficient_by_axis_microvolt_per_K": {"best conducting": {"300 K": [-475, -282, -127, -36], "600 K": [-592, -395, -212, -72], "900 K": [-654, -457, -265, -101]}, "second": {"300 K": [-481, -288, -132, -38], "600 K": [-599, -402, -218, -75], "900 K": [-661, -464, -272, -106]}, "third": {"300 K": [-461, -268, -108, -36], "600 K": [-562, -365, -179, -63], "900 K": [-620, -423, -232, -89]}}, "conductivity_over_relaxation_time_1e18_per_ohm_m_s": {"300 K": [0.06, 0.59, 5.4, 41], "600 K": [0.052, 0.52, 5.0, 39], "900 K": [0.046, 0.46, 4.5, 36]}, "conductivity_over_relaxation_time_by_axis_1e18_per_ohm_m_s": {"best conducting": {"300 K": [0.084, 0.83, 7.6, 58], "600 K": [0.074, 0.73, 7.0, 55], "900 K": [0.065, 0.65, 6.3, 51]}, "second": {"300 K": [0.071, 0.7, 6.8, 56], "600 K": [0.065, 0.65, 6.3, 53], "900 K": [0.06, 0.6, 5.8, 50]}, "third": {"300 K": [0.024, 0.23, 1.9, 7.6], "600 K": [0.017, 0.17, 1.5, 7.6], "900 K": [0.013, 0.13, 1.2, 7.2]}}, "undoped_seebeck_coefficient_microvolt_per_K": {"900 K": -275}, "undoped_seebeck_coefficient_with_scattering_by_density_of_states_microvolt_per_K": {"900 K": -525}, "undoped_seebeck_coefficient_by_axis_microvolt_per_K": {"best conducting": {"900 K": -287}, "second": {"900 K": -330}, "third": {"900 K": -39}}, "undoped_conductivity_over_relaxation_time_1e18_per_ohm_m_s": {"900 K": 0.0015}, "undoped_conductivity_over_relaxation_time_by_axis_1e18_per_ohm_m_s": {"best conducting": {"900 K": 0.0022}, "second": {"900 K": 0.0019}, "third": {"900 K": 0.00054}}, "undoped_carriers_of_each_sign_per_cm3": {"900 K": 2.2e+16}, "fermi_level_above_the_conduction_band_bottom_eV": {"300 K": [-0.08, -0.01, 0.08, 0.29], "600 K": [-0.22, -0.1, 0.04, 0.27], "900 K": [-0.39, -0.21, -0.02, 0.25]}, "conductivity_mass_in_electron_masses": {"300 K": [0.47, 0.48, 0.52, 0.69], "600 K": [0.54, 0.54, 0.57, 0.73], "900 K": [0.61, 0.61, 0.63, 0.78]}, "seebeck_mass_in_electron_masses": {"300 K": [0.87, 0.89, 1.0, 1.2], "600 K": [1.1, 1.1, 1.1, 1.3], "900 K": [1.2, 1.2, 1.2, 1.2]}, "highest_power_factor_over_relaxation_time_1e10_W_per_m_K2_s": {"300 K": 9.6, "600 K": 26, "900 K": 43}, "doping_at_that_power_factor_per_cm3": {"300 K": 2e+20, "600 K": 3e+20, "900 K": 5e+20}, "seebeck_coefficient_at_that_power_factor_microvolt_per_K": {"300 K": -89, "600 K": -135, "900 K": -151}, "with_a_coefficient_of_at_least_100_microvolt_per_K": {"highest_power_factor_over_relaxation_time_1e10_W_per_m_K2_s": {"300 K": 9.4}, "doping_at_that_power_factor_per_cm3": {"300 K": 2e+20}, "seebeck_coefficient_at_that_power_factor_microvolt_per_K": {"300 K": -101}}, "gap_of_these_bands_eV": 1.44}, "structure": {"cell": {"a": 6.957, "b": 12.052, "c": 7.622, "beta": 107.27}, "sites": [["Mg", "4g", 0, 0.1668, 0], ["P", "4i", 0.4499, 0, 0.8452], ["Te", "4i", 0.2465, 0, 0.2532], ["Te", "8j", 0.2501, 0.3322, 0.2536]], "relaxed_in": "r²SCAN+rVV10", "starting_structure": "a guess, made by putting other elements into another crystal's structure, and relaxing or resizing it with learned potentials"}, "ground_state": {"method": "r²SCAN+rVV10", "program": "dft", "energy_above_hull_meV_per_atom": 52, "magnetic_order": "none"}, "notes_on_the_results": {"notes": ["The bands are r²SCAN's, corrected by a fit to HSE06's own levels at 38 k-points. Near the edges the fit misses a point that is left out of it by about 3 meV, on average.", "The bands have a gap of 1.44 eV, against a gap of 1.04 eV in r²SCAN with spin–orbit coupling.", "Within 0.3 eV of their bottom, the conduction bands have minima at a point near k = (0.63, 0, 0.02) (2 valleys) and at a point near k = (0.67, 0, −0.19) (2 valleys, 0.25 eV higher). Here k is in the reciprocal axes of the conventional cell. Valleys with a barrier of under 15 meV between them count as one.", "The undoped values hang on the gap, and the coefficient above all on the assumption that electrons and holes have the same relaxation time. At 900 K they hold only for a perfect crystal, since a real one's defects can outnumber so few carriers. At 300 and 600 K the gap is too wide for the sums to give them.", "The highest power factor is sought among the dopings of 10¹⁷ to 10²¹ per cm³ that give the coefficient the carriers' own sign, and leave the Fermi level within 0.5 eV of the gap. At 300 K its coefficient is under 100 μV/K in size, so the carriers' own conduction of heat would leave a poor thermoelectric."]}, "run_times": {"this_property": ["r²SCAN single point, 2 runs (10 atoms): 7 s (40 k-points) and 15 s (135 k-points) on 4 vCPUs (AMD EPYC).", "r²SCAN single point with band energies (10 atoms, 40 k-points, bands at 78 k-points): 13 s on 16 vCPUs (AMD EPYC).", "r²SCAN single point with band energies, 2 runs (10 atoms, 40 k-points): 14 s (bands at 27 k-points) and 22 s (bands at 56 k-points) on 4 vCPUs (AMD EPYC).", "r²SCAN+SOC single point with band energies, 7 runs (10 atoms, 40 k-points): from 10 s (bands at 8 k-points) to 35 s (bands at 101 k-points) on 16 vCPUs, summing to 2.5 min.", "Gaussian-process model of a hybrid's correction to the bands, 3 runs: 1 s each on 4 vCPUs (Intel Xeon), summing to 3 s.", "HSE06+SOC single point with band energies, 2 runs (10 atoms, 18 k-points, light settings): 83 s (bands at 12 k-points) and 96 s (bands at 18 k-points) on 16 vCPUs (AMD EPYC).", "BoltzTraP2, band interpolation and Boltzmann transport (10 atoms, 8 bands, 321 irreducible k-points): 5 s on 4 vCPUs (Intel Xeon).", "BoltzTraP2, band interpolation and search for valleys (10 atoms, 8 bands, 321 irreducible k-points): 3 s on 4 vCPUs (Intel Xeon).", "Together these used 95 vCPU-minutes."]}}